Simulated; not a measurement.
{"formula": "Rb2Cr4O13", "space_group": "P2_1/c", "property": "relaxed structure and formation energy", "method": {"name": "r²SCAN", "program": "dft", "known_error": "On oxides and halides in our tests, it missed measured formation enthalpies by 0.07 eV per atom and volumes by 1% on average. Its competing phases and elements may have used any of our builds. Put on one zero, their energies agreed within 0.13 meV per atom in nine of ten, but about one magnetic run in fifty ended in another state."}, "notes": ["The hull is built from a list of measured and predicted phases of these elements, in the same method. Most of those were relaxed by a learned potential and then loosely by DFT, which in a few left the potential's cell as it was.", "In our tests the cohesive energies of 22 transition metals missed by 0.4 eV per atom on average, and a compound carries its elements' errors in proportion.", "A label such as Rb1 counts that element's sites, in the structure's order.", "The formation energy is relative to bcc Rb, antiferromagnetic bcc Cr and O₂ molecules.", "Our list of phases has no other structure of this formula, so none was compared.", "The gap in r²SCAN is typically 20 to 30% too narrow, by our tests."], "structure": {"cell": {"a": 17.518, "b": 7.745, "c": 9.498, "beta": 92.25}, "sites": [["Rb", "4e", 0.0631, 0.1636, 0.3145], ["Rb", "4e", 0.4314, 0.6463, 0.1907], ["Cr", "4e", 0.0918, 0.6879, 0.4492], ["Cr", "4e", 0.2443, 0.1722, 0.0879], ["Cr", "4e", 0.2525, 0.6398, 0.8224], ["Cr", "4e", 0.4154, 0.1893, 0.0329], ["O", "4e", 0.0201, 0.6837, 0.9296], ["O", "4e", 0.0829, 0.5362, 0.336], ["O", "4e", 0.0955, 0.6119, 0.6061], ["O", "4e", 0.1754, 0.682, 0.9201], ["O", "4e", 0.1725, 0.2055, 0.5689], ["O", "4e", 0.2408, 0.0696, 0.252], ["O", "4e", 0.2436, 0.0338, 0.9674], ["O", "4e", 0.2602, 0.7267, 0.1999], ["O", "4e", 0.3284, 0.6441, 0.9171], ["O", "4e", 0.3262, 0.2085, 0.5802], ["O", "4e", 0.4122, 0.156, 0.867], ["O", "4e", 0.4247, 0.0124, 0.1187], ["O", "4e", 0.4843, 0.1813, 0.574]], "relaxed_in": "r²SCAN", "before_relaxation": {"source": "a measured one from the Crystallography Open Database", "space_group": "P2_1/c", "cell": {"a": 17.67, "b": 7.69, "c": 9.49, "beta": 92}, "sites": [["Rb", "4e", 0.0698, 0.1647, 0.3219], ["Rb", "4e", 0.4244, 0.6405, 0.1838], ["Cr", "4e", 0.0878, 0.6838, 0.4404], ["Cr", "4e", 0.2459, 0.1894, 0.0921], ["Cr", "4e", 0.2485, 0.6386, 0.8191], ["Cr", "4e", 0.4175, 0.1856, 0.0392], ["O", "4e", 0.0164, 0.6862, 0.9244], ["O", "4e", 0.0808, 0.54, 0.3197], ["O", "4e", 0.0893, 0.5953, 0.594], ["O", "4e", 0.1727, 0.6818, 0.918], ["O", "4e", 0.1784, 0.1785, 0.5794], ["O", "4e", 0.2373, 0.0748, 0.2513], ["O", "4e", 0.2407, 0.0582, 0.9651], ["O", "4e", 0.2551, 0.7298, 0.194], ["O", "4e", 0.326, 0.6479, 0.9109], ["O", "4e", 0.3304, 0.201, 0.5879], ["O", "4e", 0.413, 0.1487, 0.8745], ["O", "4e", 0.423, 0.0091, 0.1265], ["O", "4e", 0.4887, 0.1899, 0.578]]}}, "values": {"formation_energy_eV_per_atom": -1.876, "energy_above_hull_meV_per_atom": 20, "cohesive_energy_eV_per_atom": 4.63, "band_gap_eV": 2.12, "gap_is_direct": true, "least_direct_gap_eV": 2.12, "density_g_per_cm3": 3.03, "volume_Å3_per_atom": 16.94, "magnetic_order": "none", "dimensions_of_bonding": 3, "is_polar": false, "nearest_neighbours_Å": {"Cr–O": 1.57, "Rb–O": 2.89}, "neighbours": {"Rb1 and Rb2": "11 O at 2.89 to 3.45 Å", "Cr1 and Cr4": "4 O (3 at 1.60 to 1.61 and 1 at 1.81 to 1.82 Å) [CrO₄ tetrahedron, uneven bonds]", "Cr2 and Cr3": "4 O at 1.57 to 1.76 Å [CrO₄ tetrahedron, uneven bonds]", "O1 and O13": "1 Cr at 1.60 to 1.61 Å and 3 Rb at 2.89 to 3.01 Å", "O2, O5, O9, O11 and O12": "1 Cr at 1.58 to 1.60 Å and 2 Rb at 2.91 to 3.29 Å", "O3": "1 Cr at 1.60 Å and 2 Rb at 2.98 and 3.39 Å", "O4 and O6": "2 Cr at 1.70 to 1.81 Å (138 to 149° apart) and 1 Rb at 3.27 to 3.45 Å", "O7": "1 Cr at 1.57 Å", "O8": "1 Cr at 1.57 Å and 1 Rb at 3.07 Å", "O10": "2 Cr at 1.71 and 1.82 Å (120° apart) and 1 Rb at 3.45 Å"}, "shortest_distances_of_other_pairs_Å": {"Cr–Cr": 3.07, "Rb–Cr": 3.62}, "lowest_mixture_of_other_formulas": [{"formula": "RbCr3O8", "space_group": "C2/m", "share_of_atoms": 0.632, "formation_energy_eV_per_atom": -2.067, "structure_is_from": "the Materials Project"}, {"formula": "Rb2Cr2O7", "space_group": "C2/c", "share_of_atoms": 0.289, "formation_energy_eV_per_atom": -2.033, "structure_is_from": "the Materials Project"}, {"formula": "O2", "space_group": "C2/m", "share_of_atoms": 0.079, "formation_energy_eV_per_atom": -0.028, "structure_is_from": "the Materials Project"}], "energy_above_that_mixture_meV_per_atom": 20}, "measured": ["Measured at an unlisted temperature: a = 17.670 Å, b = 7.690 Å, c = 9.490 Å and β = 92.00° (Acta Chemica Scandinavica 25, 3893, 1971; COD 1527739). The relaxed volume is 0.1% smaller. In the measured cell, the relaxed fractional coordinates put every atom within 0.26 Å of its measured place.", "Measured: volume 16.96 Å³/atom (diffraction)."], "notes_on_the_results": {"notes": ["DFT reaches this structure both by itself and after a learned potential has taken the relaxation's first steps. No distortion of lower symmetry was looked for, except any that an order of spins or orbitals brings, so the crystal may be unstable against one.", "Through their 4 O, Cr1 and Cr4 each share a corner with 1 Cr (Cr–O–Cr 120 to 149°). Through their 4 O, Cr2 and Cr3 each share corners with 2 Cr (Cr–O–Cr 120 to 149°). That count leaves out Rb.", "The relaxed crystal is itself among the listed phases, one from the Materials Project, and the Materials Project or the COD lists a sample in its space group.", "No moments survive from a start with parallel spins.", "The band gap is direct, at a point near k = (0.5, 0.33, 0). The valence bands are as high at a point near k = (0.17, 0.23, 0), to within 0.01 eV. The conduction bands are as low at the zone-boundary point k = (0.5, 0.5, 0), to within 0.01 eV. Here k is in the reciprocal axes of the conventional cell."]}, "run_times": {"relaxation_and_ground_state": ["The learned potential PET-OMat, first guess at the structure, which DFT may not use (76 atoms): 16 s on 4 vCPUs (Intel Xeon).", "r²SCAN single point, 3 runs (76 atoms): from 23 s to 26 s (both of those: 8 k-points, spin-polarised) on 16 vCPUs (AMD EPYC), summing to 73 s.", "r²SCAN relaxation, 2 runs (76 atoms): 23 s (9 k-points, 7 steps) and 36 s (8 k-points, 10 steps) on 16 vCPUs (AMD EPYC).", "r²SCAN single point with band energies, 2 runs (76 atoms, 8 k-points): 41 s (bands at 31 k-points) and 56 s (bands at 55 k-points) on 16 vCPUs (AMD EPYC).", "Together these used 62 vCPU-minutes."]}}